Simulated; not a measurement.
{"formula": "BiZr3F15", "space_group": "P-1", "property": "Bader charges", "method": {"name": "r²SCAN, with Bader's analysis of the density", "program": "our DFT code", "known_error": "In our tests on over 100 crystals, our DFT code's and VASP's mean charges of an element differed by 0.01 e in the median, and by about 0.3 e at most, in perchlorates, where our DFT code's match a calculation with all the electrons."}, "notes": ["A Bader charge is not an oxidation state: in a salt it's usually smaller, and in an alloy it also counts how the atoms share the space.", "Our own script averages the atoms' charges, and gives any maximum of the density on a bond between two like atoms of a non-metal or metalloid to those atoms.", "The values leave out spin–orbit coupling.", "The remaining notes are on the crystal's structure and ground state.", "Without spin–orbit coupling, the gap in r²SCAN of a compound of Pb, Bi or Po can be far wider than the real one, as it is in PbTe and Bi₂Te₃.", "With spin–orbit coupling a gap in r²SCAN is usually too narrow, so it needn't be nearer the real one than the gap without."], "caution": "The crystal's structure or ground state is in some doubt; see the notes after the results.", "values": {"mean_charges_e": {"Bi": 2.38, "Zr": 2.92, "F": -0.74}, "mean_basin_volumes_Å3": {"Bi": 15.3, "Zr": 9.6, "F": 14.2}}, "structure": {"cell": {"a": 8.157, "b": 8.174, "c": 16.361, "alpha": 100.04, "beta": 99.96, "gamma": 99.88}, "sites": [["Bi", "2i", 0.1772, 0.3238, 0.3739], ["Bi", "2i", 0.3166, 0.7506, 0.0876], ["Zr", "2i", 0.1799, 0.3233, 0.8717], ["Zr", "2i", 0.2427, 0.2503, 0.1208], ["Zr", "2i", 0.2458, 0.8258, 0.3405], ["Zr", "2i", 0.2546, 0.2523, 0.6258], ["Zr", "2i", 0.257, 0.8219, 0.8366], ["Zr", "2i", 0.3264, 0.7561, 0.5876], ["F", "2i", 0.0019, 0.7785, 0.3881], ["F", "2i", 0.0127, 0.7712, 0.8886], ["F", "2i", 0.0289, 0.746, 0.2311], ["F", "2i", 0.0281, 0.6779, 0.0752], ["F", "2i", 0.054, 0.7616, 0.7387], ["F", "2i", 0.07, 0.6943, 0.5725], ["F", "2i", 0.143, 0.0319, 0.3361], ["F", "2i", 0.1592, 0.056, 0.8446], ["F", "2i", 0.1807, 0.5699, 0.3214], ["F", "2i", 0.1944, 0.5536, 0.8226], ["F", "2i", 0.2002, 0.9984, 0.1058], ["F", "2i", 0.2282, 0.2117, 0.5001], ["F", "2i", 0.2333, 0.229, 0.9951], ["F", "2i", 0.236, 0.9972, 0.6167], ["F", "2i", 0.2492, 0.5307, 0.9724], ["F", "2i", 0.2582, 0.5528, 0.4866], ["F", "2i", 0.2686, 0.5017, 0.6368], ["F", "2i", 0.278, 0.274, 0.7527], ["F", "2i", 0.2653, 0.5028, 0.1416], ["F", "2i", 0.2793, 0.2699, 0.2466], ["F", "2i", 0.3094, 0.8527, 0.4737], ["F", "2i", 0.3205, 0.8626, 0.9646], ["F", "2i", 0.3438, 0.83, 0.2365], ["F", "2i", 0.3519, 0.8046, 0.7191], ["F", "2i", 0.4367, 0.3542, 0.9034], ["F", "2i", 0.4562, 0.0207, 0.8596], ["F", "2i", 0.459, 0.0395, 0.3829], ["F", "2i", 0.4666, 0.3522, 0.4064], ["F", "2i", 0.4911, 0.7256, 0.3647], ["F", "2i", 0.4988, 0.7245, 0.8617]], "relaxed_in": "r²SCAN", "starting_structure": "a calculated one from the Materials Project"}, "ground_state": {"method": "r²SCAN", "program": "our DFT code", "energy_above_hull_meV_per_atom": 13, "magnetic_order": "none"}, "notes_on_the_results": {"notes": ["The remaining notes are on the crystal's structure and ground state.", "The ground state's band edges weren't searched for again with spin–orbit coupling, so its gap with that may be too wide."]}, "run_times": {"this_property": ["Our DFT code, r²SCAN single point with Bader charges (76 atoms, 40 k-points): 2.0 min on 16 vCPUs (Intel Xeon)."]}}